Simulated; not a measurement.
{"formula": "Fe4Si", "space_group": "I4/m", "property": "magnetocrystalline anisotropy and orbital moments", "method": {"name": "r²SCAN with spin–orbit coupling, in the projected form, by second variation, summed by tetrahedra, without the spins' canting", "program": "dft", "known_error": "On 20 ferromagnetic metals in our tests, given their measured structures and orders, it had the measured easy direction for 16 and the anisotropy constant within a factor of two for 10, but another order can reverse its sign. r²SCAN has no unique form for spins that can tilt. On 60 random magnets with small cells, in the DFT code but with smearing, older PAW data and coarser k-meshes, the spin–orbit part in its multicollinear form, which we trust less, differed from the projected form's by a median of 21%, and had the other sign for 6."}, "notes": ["The anisotropy is for 0 K, and includes the dipolar energy. We haven't tested the orbital moments against measurements.", "The remaining notes are on the crystal's structure and ground state.", "r²SCAN puts the magnetic metals Cr, Fe and Co too low in energy beside many of their compounds, so one that has been made can seem unstable, most of all where that element is among its competing phases.", "r²SCAN can give a metal moments that are too large, or that the real one lacks, and can choose the wrong order."], "values": {"anisotropy_constant_MJ_per_m3": -0.39, "anisotropy_energy_meV_per_magnetic_atom": -0.036, "easy_plane_at_right_angles_to": "c", "direction_is_clear_of_the_k_point_error": true, "field_that_turns_it_out_of_the_plane_T": 0.49, "spin_magnetisation_T": 2.02, "orbital_moments_μB": {"spins along c": {"Fe": 0.056, "Si": -0.003}, "spins along a": {"Fe": 0.061, "Si": -0.003}}}, "measured": ["Measured on Fe80Si20 (bcc, Im-3m): magnetic anisotropy constant 0.008 MJ/m³."], "structure": {"cell": {"a": 5.482, "c": 3.862}, "sites": [["Fe", "8h", 0.2038, 0.3953, 0], ["Si", "2a", 0, 0, 0]], "relaxed_in": "r²SCAN", "starting_structure": "a calculated one from the Alexandria database"}, "ground_state": {"method": "r²SCAN", "program": "dft", "energy_above_hull_meV_per_atom": 61, "magnetic_order": "ferromagnetic"}, "notes_on_the_results": {"notes": ["Spin–orbit coupling is added to the collinear state by second variation. In r²SCAN the spin moments within atomic spheres are Fe 2.63, Si −0.10 μB.", "The spins lie in the plane at right angles to c. Along c they cost 0.0357 meV per magnetic atom more, so K = −0.394 MJ/m³, to within about 0.049 from the k-points and how they are summed.", "In meV per magnetic atom, the energy along a less that along c is made of −0.0257 from spin–orbit coupling in second variation with smearing, −0.0089 from removing the smearing and −0.0011 from the dipolar fields between the atoms (without a sample's shape). Half the change in each element's spin–orbit energy is Fe −0.0267, Si +0.0011. That splits what two elements cause together equally between them, and would add up to the first part if second order were exact.", "Orbital moments are means over a site's atoms, projected on orthogonalised (Löwdin) atomic orbitals, in second variation, and positive where parallel to the atom's spin.", "As a magnet it has no easy axis, and so no magnetic hardness.", "The dipolar part is summed over the spin density of the run without spin–orbit coupling. It leaves out each atom's field on itself, taking an atom to be all the points that lie nearest to it. With touching spheres as the atoms, it would be −0.0013 meV per magnetic atom, in place of −0.0011.", "In its projected form, r²SCAN sees the spin density only along the direction that is being tested, so a tilt of the spins away from that direction has no exchange field. Symmetry lets the spins cant when they lie along some of these directions. The projected form leaves out the energy of that canting, which can exceed the whole anisotropy, and reverse its sign.", "The finest k-mesh has 8,000 points. The directions' energies are summed on it by tetrahedra, which have no smearing but converge more slowly with the k-mesh. The density, the spin and orbital moments and the elements' shares have a Gaussian smearing of 0.1 eV. The PAW data and the cutoff, of 561 eV, are the defaults of the DFT code."]}, "run_times": {"this_property": ["r²SCAN single point (5 atoms, 10×10×10 k-mesh, spin-polarised): 16 s on 4 vCPUs (Intel Xeon).", "NumPy and SciPy, dipolar sum over the spin density: 2 s on 4 vCPUs (Intel Xeon).", "r²SCAN single point with force-theorem magnetic anisotropy, continued from the converged state (5 atoms, 10×10×10 k-mesh, 20×20×20 k-mesh for the non-self-consistent bands, spin-polarised): 2.4 min on 4 vCPUs (Intel Xeon).", "Together these used 11 vCPU-minutes."]}}